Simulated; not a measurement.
{"film": "IrAl", "face": "IrAl(110)", "precursor": "Ir(C2H4)2Cp", "co_reactants": ["AlH3(N(CH3)3)"], "abbreviations": {"CpH": "cyclopentadiene, C5H6", "Cp": "cyclopentadienyl, C5H5"}, "about": "A calculated cycle of thermal atomic layer deposition (ALD), in growth on one face of the film itself, so it says nothing of nucleation on another material. Its values are calculated, and use a measurement only where they say so. The precursor and the process may never have been tried, and volatility wasn't calculated. * marks an adsorbed species, (g) a gas and (s) a solid. Formulas show which atoms are joined, and no multiple bonds.", "caveat": "In rev-vdW-DF2's tests of this slab with Cl, CO and an adatom, a finer k-mesh than the energies' moved an energy of adsorption by up to 0.04 eV (2.2%), a wider cell (where the site was the same) by 0.02 eV (1.0%), and more held layers by 0.08 eV (4.1%), where the percentages are of those energies' mean size.", "series": ["Thermal ALD on IrAl(110) with AlH3(N(CH3)3), in which the metal's precursor changes", "Thermal ALD on IrAl(110) from Ir(C2H4)2Cp, in which the co-reactant changes", "Thermal ALD from Ir(C2H4)2Cp and AlH3(N(CH3)3), in which the film or its face changes"], "conditions": "Ir(C2H4)2Cp at 10 Pa for 2 s, then AlH3(N(CH3)3) at 100 Pa for 10 s, each followed by 5 s in vacuum.", "method": {"slab": "The slab was cut from the crystal at rev-vdW-DF2's lattice (a = 3.006 Å), and is 6.5 Å thick, with its lowest 50% of atoms held and Al and Ir outermost. In rev-vdW-DF2 it had the lowest surface energy, by only 1 to 3%, of 8 endings of 5 low-index faces that aren't polar, each in its smallest cell, at chemical potentials midway between those of the film's equilibria with its two neighbouring solids.", "dft": "Plane-wave PAW DFT in our DFT code. Each adsorbed fragment and each step was calculated alone on a slab about 11 to 14 Å wide. Learned potentials proposed poses and paths, and rev-vdW-DF2 gave the structures and the adsorbates' harmonic vibrations. r²SCAN+rVV10, optB88-vdW and RPBE are single points on those. optB88-vdW is close kin to rev-vdW-DF2, so their agreement shows little. RPBE has no dispersion, and can leave a molecule unbound on those structures, which acts as a false barrier to its landing, so its kinetics means little for bulky precursors.", "network": "The steps were listed by rule: the loss of each ligand, the scissions of small fragments, chosen transfers of H and of ligands, and the ways to volatile products. A step outside that list may be faster. A metal complex or silane that any of our cycles doses is taken only in the pose in which it lands, even where a step makes it on the face. Some have a form that is lower by 0.2 to about 2 eV, so such a step can be far too slow. A larger ligand breaks down only by the one or two routes that a rough search with the learned potential PET-MAD found easiest, and takes H in one order. That choice matters: for one Ru precursor, adding other cycles' carbon fragments cut the growth 7 to 600 times, and the precursor's own deposition thousands of times. The co-reactant by itself runs on all this cycle's steps, which depend on the precursor's ligands, so its own deposit, and whether growth counts as self-limited, can differ greatly between cycles on one face.", "rates": "Harmonic transition-state theory, on the adsorbates' own modes less a saddle's lowest, with those under 50 cm⁻¹ raised to that, and ideal gases with their full entropy. There's no tunnelling, and equivalent paths count once. Diffusion and a molecule's landing in its adsorbed state are assumed to have no barrier. An atom joins or leaves a solid, with no barrier, as a bare adatom. On a flat face a lone one usually lies well above the solid, so the last ligand may leave more easily at a real step or island. A metal atom can also do so with one of the face's O, as at a kink, and in a further run with one halogen. Either can give etching, which may or may not be real. Where DFT's layers of a compound film's own elements, or of Al or Zn, gather into islands, atoms also pass straight between those and the solids, which can speed etching as well as growth, though a step's values are a lone adatom's. Other atoms first have to leave theirs.", "simulation": "Our own mean-field rate equations, with 15 sites a nm² and nothing fitted to measurements, ran from the clean face for up to 100 cycles. Residues can go on building up for thousands, so even a growth that isn't marked as still changing may later fall, or stop. By-products never return, one with a metal, Si or B but no C or H leaves no faster than its vapour pressure in that functional allows (where it isn't also a reactant, and the calculated solids and 100 Pa of O2 can make it up; RPBE's is often many powers of ten above the others', and can give false etching), and the face keeps its structure. In a cycle, residues stay on top and block the face, and a solid that their chemical potentials favour is only noted. The precursor was also run by itself, on the steps that all its cycles on this face share, and once more with its metal's carbides, nitrides, oxides and phosphides free to grow and one atomic layer of the film within reach. Any carbon of its own can also become graphite, with no barrier, in a third such run, and in no other. In those three its own O, and its N except on a nitride, are crowded as its other fragments are. No other solid has a surface of its own, so the model can miss the growth of an oxide that ends a real window. The cycles ended sooner only where they repeated exactly, or were very slow to integrate. Any others are marked as still changing if their deposit varied by over 5% plus 0.005 atoms a nm² in the last 30, unless they swing. A swing's mean can depend on the time steps. The metal and each calculated compound of the film's two elements can grow, with no barrier to nucleation or to mixing, though a bare metal atom reaches a compound only through its pure solid, and one atomic layer of the earlier film can react in each cycle, or in the whole of a reactant's run by itself. Many windows rest on that depth. Bare foreign adatoms that are under 1e-20 a site name no solid, unless the face also holds islands of them, or bare carbon chains.", "crowding": "A fragment's binding weakens as in DFT's layers of it, or of one with the same two or more atoms other than H, and steeply beyond the densest, which a small cell can make too sharp for a large ligand. Any other, and NH3, is raised by the layer's spreading pressure times its van der Waals footprint, and if it's volatile by at most its binding. Any attraction in DFT's layers is left out, unless single atoms gather into islands. A gas with a calculated vapour pressure counts as volatile above 1e-4 Pa, a sharp switch that can itself start or stop the growth. Only this cycle's own layers lend their curves, so another cycle on this face may crowd the same fragment differently. A molecule that may lie on top of the layer takes almost no room, so one that evaporates slowly can pile up past a layer. A metal complex's saddle is raised as its reactants are, and any other by the mean of its two sides. There are no hydrogen bonds between unlike species, so NH3 and H2O are hindered too much. In 5678 of our rev-vdW-DF2 calculations of a fragment or a saddle in a layer of another, made after this rule was chosen, the mean rise was 0.52 eV, and 0.80 eV by this rule, whose mean error was 0.50 eV (77% of the rises' mean size). 40% of those layers were of O, CO, Cl or F, and 75% on pure metals. A full layer can jam, since a step's products need their whole size in it, which can give a false lack of growth. Growth can be very sensitive to those sizes: making one residue 7% smaller cut one cycle's a hundredfold, and giving fragments that differ only in H their own sizes, in place of one, moved some onsets by over 200 K, in several functionals alike. The model also assumes that H crowds only H, that bare metal atoms crowd only each other, that a co-reactant's own O, N, halogen, Si, B, Al or Zn species crowd only each other (but for O beside a halide or oxide precursor), and that all the rest crowd each other. In DFT's layers those groups do crowd each other. The assumption stands in for a real layer's defects and for reactions on top of it, so the groups' amounts can add up to more than a real face holds. One further run has a single group. Where a layer was calculated in two cells, and its lone fragment binds more strongly in the wider one than in the narrower, that gain is left out, as is any smaller repulsion. Once off its Al, the alane's amine is crowded with the precursor's residues, on its own layer's curve, but is raised by at most its binding."}, "checks_against_measurements": ["This model missed our pass mark against published processes (70% of each outcome right, and temperatures within 50 K, better than guessing their median and 75% in order). So did an earlier version, whose cases guided its changes. It ran at its own doses, on flat faces, and is fitted to no case, but wasn't built blind to any. Growth counted, self-limited or not, at any temperature that the paper tried, unless one foreign solid stayed favoured. The figures are rev-vdW-DF2's. Its new cases are too few for a pass. Of 6 processes that grew the metal, it grew it in 3, but all of those are just old cases with one more dose. In 6 that grew an oxide or a nitride, it grew no metal, but nothing else either. For 7 precursors, its temperatures of decomposition were a mean 219 K from the published ones (42% of the absolute temperature; +162 K with its sign), or 120 K (23%; +40 K) if their carbon can become graphite, against 85 K for guessing their median. Many of the published ones are only upper bounds, and one is disputed. On the old cases, which are no test of the changes, it grew the metal in 19 of the 24 that did (RPBE in 4, and rev-vdW-DF2 in 2 if every adsorbate crowds every other), and wrongly in 3 of the 11 that didn't. It was off by 78 K (16%; +58 K) in 18 lowest reported temperatures of growth, against 47 K for guessing, and by 267 K (50%; +255 K) in 8 of decomposition, or 126 K (24%; +37 K) with graphite, against 86 K. Temperatures outside 50 to 650 °C count as those ends, and without graphite 9 of the 15 precursors didn't decompose below 650 °C. Most of the processes that grew the metal burn the ligands of Ru, Rh or Ir, and none confirms the model's growth from a chloride, or of a silicide or an aluminide.", "Against the tabulated enthalpies of 26 whole reactions of 12 precursors (halides, carbonyls and RuO₄), for each molecule of precursor, the mean absolute error was 1.57 eV (47% of the mean size) in rev-vdW-DF2, 1.59 (47%) in r²SCAN+rVV10, 1.94 (57%) in optB88-vdW and 1.76 (52%) in RPBE. Every one was too far uphill in every method, so the methods' spread doesn't show this error. VASP repeated three of them in all but RPBE, and was a further 0.05 to 0.36 eV uphill (2% to 13% of the error). In rev-vdW-DF2, 93 differences between them of over 0.3 eV (5.1 on average) were 15% off, and 95% had the right sign. So rev-vdW-DF2 missed our pass mark (0.5 eV and 15%). For 3 that burn two precursors' ligands, the mean absolute error was 5.53 eV (8.9% of the mean size) in rev-vdW-DF2, 4.46 (7.1%) in r²SCAN+rVV10, 5.67 (9.1%) in optB88-vdW and 4.88 (7.8%) in RPBE. So rev-vdW-DF2 missed our pass mark (the same).", "Against 15 barriers of small molecules on Ru, Rh, Ir and NiAl, derived from measurements (three are those of functionals that match molecular beams, one of them RPBE), the mean absolute error was 0.41 eV (46% of the mean size) in rev-vdW-DF2, 0.50 (55%) in r²SCAN+rVV10, 0.35 (39%) in optB88-vdW and 0.16 (18%) in RPBE. On average rev-vdW-DF2 put the 7 from the gas 0.56 eV (77%) too low, the 5 splittings on the surface 0.29 eV (31%) too low and the 3 recombinations 0.28 eV (22%) too high. In rev-vdW-DF2, 29 differences between them of over 0.2 eV (0.87 on average) were 58% off, and 86% had the right sign. So rev-vdW-DF2 missed our pass mark (0.2 eV and 25%, with differences under 50% off and 85% right in sign). RPBE met it. Trends between faces are barely tested. No measured case had a halogen, a precursor or a large ligand, or was on Mo or a silicide.", "Against 9 binding energies of H, O and small molecules on Ru, Rh and Ir, derived from measurements, the mean absolute error was 0.33 eV (29% of the mean size) in rev-vdW-DF2, 0.49 (43%) in r²SCAN+rVV10, 0.33 (29%) in optB88-vdW and 0.29 (25%) in RPBE. In rev-vdW-DF2, all of them were too strong. RPBE's error is mostly that of NH₃ and two alkanes, which it binds too weakly or not at all. In rev-vdW-DF2, 7 differences between them of over 0.2 eV (0.61 on average) were 25% off, and 100% had the right sign. So rev-vdW-DF2 missed our pass mark (0.2 eV and 25%, with differences under 50% off and 85% right in sign). Trends between faces are barely tested. No measured case had a halogen, a precursor or a large ligand, or was on Mo or a compound."], "this_network": {"fragments": 93, "steps": {"with a saddle": 125, "with no saddle on their lowest proposed path": 1, "with an estimated top": 7}, "layers": 17}, "how_steps_are_given": "Each functional's list is the reaction energy and the barrier (electronic, in eV), and log10 of the rate constant per second at 200, 300 and 400 °C. All are for the bare face, and count from reactants that lie apart, so crowding changes them. A rate is the constant times each reactant's coverage, and a landing's is for one site at its dose's pressure. The bonds and the prefactor are rev-vdW-DF2's, and the prefactor goes with the electronic barrier at 300 °C. The lists of fastest steps rank only scissions, chosen transfers and desorption, and not additions or most other reverse steps, which may be faster.", "cycle": {"simulation": "rev-vdW-DF2's at 275 °C", "outcome": "the cycles deposit an excess of the co-reactant's metal, off the film's composition, with solid C favoured; the co-reactant by itself, from the clean face, goes on depositing its own metal", "its last cycle's balance for each Ir atom, to two figures, without traces but with side reactions, which an endless supply of gas can make huge": "Ir(C2H4)2Cp(g) + 280000 AlH3(N(CH3)3)(g) → 0.48 Ir2Al9(s) + 0.034 IrAl3(s) + 280000 Al(s) + CpH(g) + 280000 N(CH3)3(g) + 0.051 CH3CHCH2(g) + 2 C2H4(g) + 3.7 HCN(g) + 420000 H2(g) + 7.2 CH4(g)", "route": "One closed route along that cycle's net flows, for one unit of Ir2Al9. Others run beside it, so its net reaction needn't be the balance.", "net": {"reaction": "2 Ir(C2H4)2Cp(g) + 9 AlH3(N(CH3)3)(g) → Ir2Al9(s) + 2 CpH(g) + 9 N(CH3)3(g) + 4 C2H4(g) + 25/2 H2(g)", "electronic energy, and free energy at 200, 300 and 400 °C with each gas at 1 bar, in eV": {"rev-vdW-DF2": [-5.71, -16.27, -18.33, -20.4], "r²SCAN+rVV10": [-5.45, -16.01, -18.07, -20.14], "optB88-vdW": [-4.37, -14.93, -16.99, -19.06], "RPBE": [-8.15, -18.7, -20.76, -22.83]}, "agreement": "The functionals agree on the sign at 300 °C, where they differ by up to 3.77 eV, or 20% of its mean size.", "by_other_methods": {"about": "Enthalpy at 298 K, partly from measurement. The gases and the solid's free atoms are in each method, in Gaussians, with rev-vdW-DF2's vibrations. The atoms condense by their elements' measured enthalpies of sublimation (CRC Handbook, 2000), and a compound forms from its elements in rev-vdW-DF2. It has no spin–orbit coupling, whose lowering of a heavy atom would put deposition further downhill. No rate or simulation uses it. Against the tabulated enthalpies of 12 reductions of gaseous halides and oxides by H₂, the mean absolute error was 0.46 eV (20% of the mean size) in ωB97M-V, 0.55 (23%) in ωB97M(2) and 0.35 (15%) in CCSD(T). So ωB97M-V missed our pass mark (0.5 eV and 15%). On the 26 reactions by which the slabs' methods were checked, the mean absolute error was 0.72 eV (21% of the mean size) in ωB97M-V, 0.85 (25%) in ωB97M(2) and 0.32 (9.4%) in CCSD(T). On the 3 that burn ligands, the mean absolute error was 1.68 eV (2.7% of the mean size) in ωB97M-V, 1.68 (2.7%) in ωB97M(2) and 0.32 (2.1%) in CCSD(T) (on the 1 that gave a value). No scored case had Rh or Ir.", "enthalpy_at_25_°C_eV": {"CCSD(T)": -4.13, "ωB97M-V": -3.97, "ωB97M(2)": -2.36}}}, "doses": [{"dose": "Ir(C2H4)2Cp", "sum": "2 Ir(C2H4)2Cp(g) + 13 Al* → Ir2Al9(s) + 4 AlH* + 2 CCHCHCHC* + 4 C2H4(g)", "steps": [{"step": "Ir(C2H4)2Cp(g) → Ir(C2H4)2(Cp)*", "times": "2", "rev-vdW-DF2": [-0.66, 0.0, 3.7, 3.6, 3.6], "r²SCAN+rVV10": [-0.84, 0.0, 3.7, 3.6, 3.6], "optB88-vdW": [-0.72, 0.0, 3.7, 3.6, 3.6], "RPBE": [0.39, 0.39, -5.7, -4.7, -4.0]}, {"step": "Ir(C2H4)2(Cp)* → Ir(cyclo[CCHCHCHCH])(C2H4)2* + H*", "times": "2", "rev-vdW-DF2": [-2.01, 0.09, 12.7, 12.6, 12.6], "r²SCAN+rVV10": [-2.34, 0.04, 13.0, 13.1, 13.0], "optB88-vdW": [-1.75, 0.16, 11.9, 12.0, 12.0], "RPBE": [-0.82, 0.31, 10.3, 10.6, 10.9], "bonds_at_the_saddle": "C–H 1.47 Å", "log10_prefactor": 13.4}, {"step": "Ir(cyclo[CCHCHCHCH])(C2H4)2* → Ir(C2H4)2* + cyclo[CCHCHCHCH]*", "times": "2", "rev-vdW-DF2": [0.42, 0.79, 5.2, 6.8, 7.9], "r²SCAN+rVV10": [0.56, 1.03, 2.7, 4.7, 6.1], "optB88-vdW": [0.23, 0.6, 7.3, 8.5, 9.3], "RPBE": [-0.02, 0.53, 8.0, 9.0, 9.8], "bonds_at_the_saddle": "Ir–C 2.44 Å", "log10_prefactor": 13.7}, {"step": "Ir(C2H4)2* → Ir(C2H4)* + C2H4*", "times": "2", "rev-vdW-DF2": [-0.13, 0.72, 5.9, 7.2, 8.1], "r²SCAN+rVV10": [-0.16, 0.76, 5.6, 6.9, 7.8], "optB88-vdW": [-0.05, 0.75, 5.6, 7.0, 7.9], "RPBE": [-0.27, 0.85, 4.6, 6.1, 7.1], "bonds_at_the_saddle": "Ir–C 2.38 Å", "log10_prefactor": 13.5}, {"step": "cyclo[CCHCHCHCH]* → cyclo[CCCHCHCH]* + H*", "times": "2", "rev-vdW-DF2": [-0.34, 0.47, 9.2, 9.9, 10.4], "r²SCAN+rVV10": [-0.44, 0.41, 9.9, 10.5, 10.9], "optB88-vdW": [-0.32, 0.5, 8.9, 9.7, 10.2], "RPBE": [-0.32, 0.5, 9.0, 9.7, 10.2], "bonds_at_the_saddle": "C–H 1.43 Å", "log10_prefactor": 14.1}, {"step": "cyclo[CCCHCHCH]* → CCHCHCHC*", "times": "2", "rev-vdW-DF2": [-0.34, 0.81, 4.7, 6.2, 7.2], "r²SCAN+rVV10": [-0.4, 0.86, 4.3, 5.8, 6.9], "optB88-vdW": [-0.27, 0.81, 4.8, 6.2, 7.2], "RPBE": [-0.35, 0.87, 4.1, 5.7, 6.8], "bonds_at_the_saddle": "C–C 2.25 Å", "log10_prefactor": 13.3}, {"step": "Ir(C2H4)* → Ir* + C2H4*", "times": "2", "note": "Its lowest proposed path had no saddle. Any further barrier is the height of a pose on that path over the lowest one.", "rev-vdW-DF2": [0.43, 1.11, 1.0, 3.1, 4.6], "r²SCAN+rVV10": [0.42, 1.14, 0.7, 2.9, 4.4], "optB88-vdW": [0.43, 1.11, 1.0, 3.2, 4.7], "RPBE": [0.73, 1.48, -3.0, -0.1, 1.9], "log10_prefactor": 12.9}, {"step": "C2H4* → C2H4(g)", "times": "4", "rev-vdW-DF2": [1.34, 1.34, 3.1, 5.4, 7.0], "r²SCAN+rVV10": [1.57, 1.57, 0.6, 3.3, 5.2], "optB88-vdW": [1.24, 1.24, 4.1, 6.3, 7.7], "RPBE": [0.69, 0.69, 10.0, 11.1, 11.9], "log10_prefactor": 17.2}, {"step": "Al* + H* → AlH*", "times": "4", "note": "Its top isn't a converged saddle, but is held where a learned potential's was.", "rev-vdW-DF2": [0.11, 0.46, 8.2, 9.0, 9.6], "r²SCAN+rVV10": [0.11, 0.48, 8.0, 8.8, 9.4], "optB88-vdW": [0.04, 0.48, 8.0, 8.8, 9.4], "RPBE": [-0.02, 0.46, 8.2, 9.0, 9.6], "log10_prefactor": 13.0}, {"step": "Ir* → Ir(s)", "times": "2", "reaction_energy_eV": {"rev-vdW-DF2": -1.71, "r²SCAN+rVV10": -1.82, "optB88-vdW": -1.55, "RPBE": -1.53}}, {"step": "2/9 Ir(s) + Al* → 1/9 Ir2Al9(s)", "times": "9", "reaction_energy_eV": {"rev-vdW-DF2": 0.24, "r²SCAN+rVV10": 0.26, "optB88-vdW": 0.23, "RPBE": 0.05}}]}, {"dose": "AlH3(N(CH3)3)", "sum": "9 AlH3(N(CH3)3)(g) + 4 AlH* + 2 CCHCHCHC* → 13 Al* + 2 CpH(g) + 9 N(CH3)3(g) + 25/2 H2(g)", "steps": [{"step": "AlH3(N(CH3)3)(g) → AlH3(N(CH3)3)*", "times": "9", "rev-vdW-DF2": [-3.66, 0.0, 4.9, 4.9, 4.9], "r²SCAN+rVV10": [-4.23, 0.0, 4.9, 4.9, 4.9], "optB88-vdW": [-3.49, 0.0, 4.9, 4.9, 4.9], "RPBE": [-2.75, 0.0, 4.9, 4.9, 4.9]}, {"step": "AlH3(N(CH3)3)* → AlH2(N(CH3)3)* + H*, with no saddle by assumption", "times": "9", "note": "Many starts of AlH3(N(CH3)3)* fell apart as they relaxed on the learned potential PET-MAD, so the simulation lets it split and rejoin with no saddle, beside any path that has one. DFT didn't test that.", "reaction_energy_eV": {"rev-vdW-DF2": -0.14, "r²SCAN+rVV10": -0.12, "optB88-vdW": -0.15, "RPBE": -0.15}}, {"step": "AlH2(N(CH3)3)* → AlH(N(CH3)3)* + H*", "times": "9", "rev-vdW-DF2": [-0.18, 0.2, 11.4, 11.7, 11.9], "r²SCAN+rVV10": [-0.31, 0.22, 11.2, 11.5, 11.8], "optB88-vdW": [-0.06, 0.23, 11.1, 11.4, 11.7], "RPBE": [-0.17, 0.2, 11.4, 11.7, 11.9], "bonds_at_the_saddle": "Al–H 3.03 Å", "log10_prefactor": 13.5}, {"step": "AlH(N(CH3)3)* → AlH* + N(CH3)3*", "times": "9", "rev-vdW-DF2": [0.25, 0.84, 3.6, 5.1, 6.2], "r²SCAN+rVV10": [0.47, 1.1, 0.8, 2.8, 4.2], "optB88-vdW": [0.11, 0.71, 5.0, 6.3, 7.2], "RPBE": [0.42, 0.94, 2.5, 4.2, 5.4], "bonds_at_the_saddle": "Al–N 3.23 Å", "log10_prefactor": 12.5}, {"step": "N(CH3)3* → N(CH3)3(g)", "times": "9", "rev-vdW-DF2": [1.11, 1.11, 5.9, 7.8, 9.0], "r²SCAN+rVV10": [1.22, 1.22, 4.8, 6.8, 8.2], "optB88-vdW": [1.21, 1.21, 4.9, 6.9, 8.3], "RPBE": [0.21, 0.21, 13.0, 13.1, 13.1], "log10_prefactor": 17.6}, {"step": "CCHCHCHC* → cyclo[CCCHCHCH]*", "times": "2", "rev-vdW-DF2": [0.34, 1.15, 1.1, 3.2, 4.7], "r²SCAN+rVV10": [0.4, 1.26, 0.0, 2.3, 3.9], "optB88-vdW": [0.27, 1.08, 2.0, 3.9, 5.3], "RPBE": [0.35, 1.22, 0.4, 2.6, 4.2], "bonds_at_the_saddle": "C–C 2.25 Å", "log10_prefactor": 13.4}, {"step": "AlH* → Al* + H*", "times": "13", "note": "Its top isn't a converged saddle, but is held where a learned potential's was.", "rev-vdW-DF2": [-0.11, 0.35, 9.6, 10.2, 10.7], "r²SCAN+rVV10": [-0.11, 0.36, 9.4, 10.1, 10.6], "optB88-vdW": [-0.04, 0.44, 8.6, 9.4, 10.0], "RPBE": [0.02, 0.48, 8.2, 9.1, 9.7], "log10_prefactor": 13.3}, {"step": "cyclo[CCCHCHCH]* + H* → cyclo[CCHCHCHCH]*", "times": "2", "rev-vdW-DF2": [0.34, 0.81, 3.6, 5.1, 6.2], "r²SCAN+rVV10": [0.44, 0.85, 3.2, 4.8, 5.9], "optB88-vdW": [0.32, 0.82, 3.5, 5.0, 6.1], "RPBE": [0.32, 0.81, 3.6, 5.1, 6.1], "bonds_at_the_saddle": "C–H 1.43 Å", "log10_prefactor": 12.2}, {"step": "cyclo[CCHCHCHCH]* + H* → (Cp)*", "times": "2", "rev-vdW-DF2": [-0.39, 0.52, 7.0, 8.0, 8.7], "r²SCAN+rVV10": [-0.38, 0.54, 6.9, 7.9, 8.5], "optB88-vdW": [-0.37, 0.55, 6.7, 7.7, 8.4], "RPBE": [-0.34, 0.52, 7.0, 8.0, 8.7], "bonds_at_the_saddle": "C–H 1.57 Å", "log10_prefactor": 12.6}, {"step": "(Cp)* + H* → CpH*", "times": "2", "rev-vdW-DF2": [-0.18, 0.85, 3.1, 4.7, 5.7], "r²SCAN+rVV10": [-0.25, 0.82, 3.5, 4.9, 5.9], "optB88-vdW": [-0.14, 0.95, 2.1, 3.8, 4.9], "RPBE": [-0.18, 0.94, 2.1, 3.8, 5.0], "bonds_at_the_saddle": "C–H 1.58 Å", "log10_prefactor": 12.1}, {"step": "CpH* → CpH(g)", "times": "2", "rev-vdW-DF2": [2.08, 2.08, -2.9, 0.8, 3.4], "r²SCAN+rVV10": [2.45, 2.45, -6.8, -2.4, 0.6], "optB88-vdW": [1.87, 1.87, -0.6, 2.7, 5.0], "RPBE": [0.84, 0.84, 10.4, 11.8, 12.7], "log10_prefactor": 19.1}, {"step": "2 H* → H2*, with no saddle by assumption", "times": "25/2", "note": "Many starts of H2* fell apart as they relaxed on the learned potential PET-MAD, so the simulation lets it split and rejoin with no saddle, beside any path that has one. DFT didn't test that.", "reaction_energy_eV": {"rev-vdW-DF2": 1.2, "r²SCAN+rVV10": 1.43, "optB88-vdW": 1.09, "RPBE": 1.04}}, {"step": "H2* → H2(g)", "times": "25/2", "rev-vdW-DF2": [0.04, 0.04, 11.7, 11.6, 11.5], "r²SCAN+rVV10": [0.04, 0.04, 11.7, 11.6, 11.5], "optB88-vdW": [0.06, 0.06, 11.5, 11.5, 11.4], "RPBE": [-0.01, 0.0, 12.2, 12.0, 11.9], "log10_prefactor": 11.9}]}]}, "competing_reactions": {"fastest_steps_of_each_reactant_and_ligand": {"Ir(C2H4)2(Cp)*": [{"step": "Ir(C2H4)2(Cp)* → Ir(cyclo[CCHCHCHCH])(C2H4)2* + H*", "values": "as above"}, {"step": "Ir(C2H4)2(Cp)* → Ir(C2H4)2Cp(g)", "rev-vdW-DF2": [0.66, 0.66, 11.1, 12.1, 12.8], "r²SCAN+rVV10": [0.84, 0.84, 9.2, 10.6, 11.5], "optB88-vdW": [0.72, 0.72, 10.5, 11.7, 12.4], "RPBE": [-0.39, 0.0, 13.0, 13.1, 13.1], "log10_prefactor": 18.0}, {"step": "Ir(C2H4)2(Cp)* + H* → Ir(C2H4)2* + CpH*", "note": "Its top is the highest of several saddles.", "rev-vdW-DF2": [-2.15, 0.99, -0.4, 1.4, 2.7], "r²SCAN+rVV10": [-2.41, 0.98, -0.3, 1.5, 2.8], "optB88-vdW": [-2.03, 1.03, -0.8, 1.1, 2.4], "RPBE": [-1.35, 1.72, -8.2, -5.0, -2.8], "bonds_at_the_saddle": "Ir–C 2.12 Å, C–H 2.31 Å", "log10_prefactor": 10.1}], "AlH3(N(CH3)3)*": [{"step": "AlH3(N(CH3)3)* → AlH2(N(CH3)3)* + H*, with no saddle by assumption", "values": "as above"}, {"step": "AlH3(N(CH3)3)* → AlH2(N(CH3)3)* + H*", "rev-vdW-DF2": [-0.14, 0.16, 11.9, 12.1, 12.3], "r²SCAN+rVV10": [-0.12, 0.18, 11.7, 12.0, 12.2], "optB88-vdW": [-0.15, 0.18, 11.7, 11.9, 12.1], "RPBE": [-0.15, 0.15, 12.0, 12.2, 12.3], "bonds_at_the_saddle": "Al–H 2.82 Å", "log10_prefactor": 13.5}, {"step": "AlH3(N(CH3)3)* → AlH3* + N(CH3)3*", "rev-vdW-DF2": [0.22, 0.89, 4.6, 6.2, 7.3], "r²SCAN+rVV10": [0.28, 1.0, 3.4, 5.2, 6.5], "optB88-vdW": [0.21, 0.88, 4.8, 6.3, 7.4], "RPBE": [0.37, 0.71, 6.5, 7.8, 8.6], "bonds_at_the_saddle": "Al–N 3.74 Å", "log10_prefactor": 14.0}, {"step": "AlH3(N(CH3)3)* → AlH3(N(CH3)3)(g)", "rev-vdW-DF2": [3.66, 3.66, -21.1, -14.5, -9.9], "r²SCAN+rVV10": [4.23, 4.23, -27.2, -19.5, -14.2], "optB88-vdW": [3.49, 3.49, -19.3, -13.0, -8.6], "RPBE": [2.75, 2.75, -11.4, -6.5, -3.1], "log10_prefactor": 17.7}], "C2H4*": [{"step": "C2H4* → CH2CH* + H*", "rev-vdW-DF2": [0.05, 0.68, 6.7, 7.7, 8.5], "r²SCAN+rVV10": [-0.02, 0.64, 7.2, 8.1, 8.8], "optB88-vdW": [0.14, 0.8, 5.4, 6.7, 7.5], "RPBE": [0.14, 0.78, 5.6, 6.8, 7.7], "bonds_at_the_saddle": "C–H 1.52 Å", "log10_prefactor": 13.7}, {"step": "C2H4* → C2H4(g)", "values": "as above"}, {"step": "C2H4* → 2 CH2*", "rev-vdW-DF2": [0.96, 1.93, -6.7, -3.3, -0.9], "r²SCAN+rVV10": [0.93, 2.05, -7.9, -4.3, -1.7], "optB88-vdW": [1.05, 1.9, -6.4, -3.0, -0.6], "RPBE": [1.05, 2.03, -7.7, -4.1, -1.6], "bonds_at_the_saddle": "C–C 2.75 Å", "log10_prefactor": 13.7}], "(Cp)*": [{"step": "(Cp)* → cyclo[CCHCHCHCH]* + H*", "rev-vdW-DF2": [0.39, 0.91, 4.9, 6.4, 7.4], "r²SCAN+rVV10": [0.38, 0.91, 4.8, 6.4, 7.4], "optB88-vdW": [0.37, 0.92, 4.7, 6.3, 7.3], "RPBE": [0.34, 0.85, 5.5, 6.9, 7.9], "bonds_at_the_saddle": "C–H 1.57 Å", "log10_prefactor": 14.4}], "N(CH3)3*": [{"step": "N(CH3)3* → CH3N(CH2)CH3* + H*", "rev-vdW-DF2": [-0.3, 0.74, 7.8, 9.0, 9.8], "r²SCAN+rVV10": [-0.42, 0.69, 8.3, 9.4, 10.1], "optB88-vdW": [-0.18, 0.87, 6.5, 7.9, 8.8], "RPBE": [-0.08, 0.67, 8.6, 9.6, 10.3], "bonds_at_the_saddle": "C–H 1.80 Å", "log10_prefactor": 15.5}, {"step": "N(CH3)3* → N(CH3)3(g)", "values": "as above"}]}, "the_precursor_alone": {"about": "One dose and purge of the precursor on the clean face at 400 °C, in rev-vdW-DF2's simulation.", "gases_given_off_less_taken_up_per_nm2": {"H2(g)": 6.6, "C2H4(g)": 4.6, "Ir(C2H4)2Cp(g)": -3.0}, "left_on_each_nm2": {"CCHCHCC*": 1.8, "CCHCHCHC*": 1.3, "C2*": 1.0, "CCHCHC*": 0.21, "Ir*": 0.065}, "one_of_its_routes": "Ir(C2H4)2Cp(g) → Ir(s) + CCHCHCHC* + 2 C2H4(g) + H2(g)", "steps": [{"step": "Ir(C2H4)2Cp(g) → Ir(C2H4)2(Cp)*", "values": "as above"}, {"step": "Ir(C2H4)2(Cp)* → Ir(cyclo[CCHCHCHCH])(C2H4)2* + H*", "values": "as above"}, {"step": "Ir(cyclo[CCHCHCHCH])(C2H4)2* → Ir(C2H4)2* + cyclo[CCHCHCHCH]*", "values": "as above"}, {"step": "Ir(C2H4)2* → Ir(C2H4)* + C2H4*", "values": "as above"}, {"step": "cyclo[CCHCHCHCH]* → cyclo[CCCHCHCH]* + H*", "values": "as above"}, {"step": "cyclo[CCCHCHCH]* → CCHCHCHC*", "values": "as above"}, {"step": "Ir(C2H4)* → Ir* + C2H4*", "values": "as above"}, {"step": "C2H4* → C2H4(g)", "times": "2", "values": "as above"}, {"step": "2 H* → H2*, with no saddle by assumption", "values": "as above"}, {"step": "H2* → H2(g)", "values": "as above"}, {"step": "Ir* → Ir(s)", "values": "as above"}]}, "by_thermodynamics": {"about": "Each reactant's most favourable overall reaction by itself or with the film, whatever its rate, among the calculated solids and this network's gases, by rev-vdW-DF2's free energy at 300 °C.", "Ir(C2H4)2Cp": {"reaction": "Ir(C2H4)2Cp(g) → Ir(s) + 23/4 C(s) + 13/4 CH4(g)", "electronic energy, and free energy at 200, 300 and 400 °C with each gas at 1 bar, in eV": {"rev-vdW-DF2": [-5.13, -6.44, -6.68, -6.92], "r²SCAN+rVV10": [-5.27, -6.58, -6.82, -7.06], "optB88-vdW": [-5.21, -6.52, -6.77, -7.0], "RPBE": [-4.32, -5.63, -5.88, -6.11]}, "agreement": "The functionals agree on the sign at 300 °C, where they differ by up to 0.94 eV, or 14% of its mean size."}, "AlH3(N(CH3)3)": {"reaction": "AlH3(N(CH3)3)(g) → AlN(s) + 3 CH4(g)", "electronic energy, and free energy at 200, 300 and 400 °C with each gas at 1 bar, in eV": {"rev-vdW-DF2": [-4.87, -5.97, -6.21, -6.44], "r²SCAN+rVV10": [-5.29, -6.39, -6.63, -6.86], "optB88-vdW": [-4.94, -6.04, -6.27, -6.5], "RPBE": [-4.98, -6.09, -6.32, -6.55]}, "agreement": "The functionals agree on the sign at 300 °C, where they differ by up to 0.42 eV, or 7% of its mean size."}}, "decomposition_in_the_gas": {"method": "Single points in Gaussian bases in our DFT code, on PBE0-D3(BJ) structures, for the single steps that a search with the learned potential OrbMol-v2 found likeliest. Saddles have transition-state theory's rates, and bonds that break without one a ceiling, from rejoining at every collision. The rates are for 10 Pa of the vapour in 100 Pa of N2, and are forward ones alone, so less is lost where the products rejoin. Surfaces, chains and routes of several steps aren't counted, and can be far faster. Against 5 measured rates of silanes' and aluminium alkyls' eliminations at high pressure, the rates were off by a mean factor of 18.1 in ωB97M-V, 19.8 in PBE0-D3(BJ) and 86.0 in r²SCAN-D4. As free-energy barriers, in ωB97M-V, 8 differences between them of over 0.2 eV (0.68 on average) were 29% off, and 100% had the right sign. So ωB97M-V missed our pass mark (tenfold, with differences under 50% off and 85% right in sign). No transition metal's rate was checked, nor the slowing at low pressure. These rates aren't in the simulation.", "Ir(C2H4)2Cp": {"fastest_at_400_°C": "Ir(C2H4)2Cp → Ir(C2H4)Cp + C2H4", "log10 of a ceiling on the calculated channels' forward rate per second at 200, 300 and 400 °C": {"ωB97M-V": [-3.6, 0.2, 2.9], "PBE0-D3(BJ)": [-4.6, -0.6, 2.2], "r²SCAN-D4": [-4.5, -0.5, 2.4], "ωB97M(2)": [-5.3, -1.1, 1.8], "CCSD(T)": [-4.0, -0.1, 2.7]}}, "AlH3(N(CH3)3)": {"fastest_at_400_°C": "AlH3(N(CH3)3) → AlH3 + N(CH3)3", "log10 of a ceiling on the calculated channels' forward rate per second at 200, 300 and 400 °C": {"ωB97M-V": [2.3, 4.2, 5.3], "PBE0-D3(BJ)": [2.3, 4.2, 5.3], "r²SCAN-D4": [2.0, 4.1, 5.2], "ωB97M(2)": [2.2, 4.2, 5.3], "CCSD(T)": [2.1, 4.1, 5.3]}}}}, "simulated_growth": {"about": "Simulated every 25 °C. Growth is the metal's atoms a nm² in the last cycle, and counts from 0.15. It's unlimited, as in chemical vapour deposition, if it's over 30 or if a dose of the precursor by itself still deposits over a quarter as much after 200 to 1,900 s of it, on the shared steps, which lack any traps or routes that this cycle's add. That deposit may then still be changing, by tenfold or more. What one reactant deposits otherwise is named at about that share, and etching is a net loss of the metal. Such rates assume an endless supply of gas. Self-limited growth needn't be saturated, since the cycle may clear the residues that stop a reactant by itself. A window is where growth is self-limited, the metal's share of the deposit is within 9 at.% of the film's, the precursor doesn't go on depositing with its residues, and no foreign solid is named. One is named only if it's favoured at the end of every dose (in unlimited growth, of the precursor's), among the elements and the incomplete set of compounds, nearly all binary, that were calculated. The face also has to hold over one atom a nm² of each of its foreign elements, even if only in whole ligands, so a solid may be favoured within a window too. Of several, the one that gains most for each of its atoms is named, though another may be more stable. All four functionals put every checked deposition from a halide, a carbonyl or RuO4 too far uphill, by about half of its enthalpy's mean size, so a lack of growth, or etching, may be false even where they agree.", "doubt": "The precursor's carbon has no sink in the model's main runs, so any that stays shuts the face, and limits the growth by assumption. A lack of deposition by the precursor alone, or a window's upper end, is therefore no sign that it's stable. In the other limit, if its carbon can also become graphite with no barrier, which may be too easy, the precursor alone first goes on depositing at 425 °C in rev-vdW-DF2. Only bare C atoms and chains become graphite, so any other fragments can jam the face, and delay that by over 100 K.", "rev-vdW-DF2": {"outcomes": {"50 to 75 °C": "no growth of IrAl", "100 to 150 °C": "the cycles deposit an excess of the co-reactant's metal; the co-reactant by itself, from the clean face, goes on depositing its own metal", "175 to 250 °C": "the cycles deposit an excess of the co-reactant's metal, with solid C favoured; the co-reactant by itself, from the clean face, goes on depositing its own metal", "275 to 475 °C": "the cycles deposit an excess of the co-reactant's metal, off the film's composition, with solid C favoured; the co-reactant by itself, from the clean face, goes on depositing its own metal", "500 to 650 °C": "the cycles deposit an excess of the co-reactant's metal, with solid C favoured; the co-reactant by itself, from the clean face, goes on depositing its own metal"}, "°C": [100, 150, 200, 250, 300, 350, 400], "Ir in a cycle": [0, 0, 0.0071, 0.066, 0.56, 1.4, 2.1], "Al in a cycle": [2.0, 61, 1400, 19000, 160000, 980000, 4500000], "Ir from the precursor alone, with no sink for its carbon": [0.021, 0, 0, 0, 0, 0, 0], "Ir from the precursor alone, if its residues can form solids, and its carbon graphite, with no barrier": [0.021, 0, 0, 0, 0, 0, 0], "atoms from AlH3(N(CH3)3) alone, in one dose after a long exposure of the clean face": [1.4, 62, 1400, 19000, 160000, 980000, 4500000], "C left in broken ligands by its first dose": [11, 13, 18, 19, 19, 19, 18], "at_75_°C_where_the_cycles_give_no_growth": {"left_on_each_nm2": {"H*": 6.0, "Al*": 5.7, "Al(N(CH3)3)*": 3.4, "CCHCHCHC*": 2.7}, "most_limiting_step": "The face is still slowly filling with C, of which the doses remove less than they bring."}}, "r²SCAN+rVV10": {"outcomes": {"50 to 150 °C": "no growth of IrAl", "175 °C": "no growth of IrAl, with solid AlN favoured; the co-reactant by itself, from the clean face, goes on depositing its own metal", "200 to 325 °C": "the cycles deposit an excess of the co-reactant's metal, with solid AlN favoured; the co-reactant by itself, from the clean face, goes on depositing its own metal", "350 °C": "the cycles deposit an excess of the co-reactant's metal, with solid C favoured; the co-reactant by itself, from the clean face, goes on depositing its own metal", "375 to 425 °C": "the cycles deposit an excess of the co-reactant's metal, off the film's composition, with solid C favoured; the co-reactant by itself, from the clean face, goes on depositing its own metal", "450 to 650 °C": "the cycles deposit an excess of the co-reactant's metal, with solid C favoured; the co-reactant by itself, from the clean face, goes on depositing its own metal"}, "°C": [100, 150, 200, 250, 300, 350, 400], "Ir in a cycle": [0, 0, 0, 0, 0.013, 0.056, 0.4], "Al in a cycle": [0, 0.079, 3.7, 58, 790, 7400, 48000], "Ir from the precursor alone, with no sink for its carbon": [0.027, 0, 0, 0, 0, 0, 0], "Ir from the precursor alone, if its residues can form solids, and its carbon graphite, with no barrier": [0.027, 0, 0.01, 0, 0, 0, 0], "atoms from AlH3(N(CH3)3) alone, in one dose after a long exposure of the clean face": [0, 0.071, 3.3, 59, 790, 7400, 48000], "still_changing_in_the_last_cycle": "100 and 150 °C", "C left in broken ligands by its first dose": [11, 14, 18, 17, 19, 18, 17], "at_175_°C_where_the_cycles_give_no_growth": {"left_on_each_nm2": {"Al*": 16, "H*": 5.5, "CCHCHCHC*": 3.5, "Al(N(CH3)3)*": 3.3}, "most_limiting_step": "The face is still slowly filling with C, of which the doses remove less than they bring."}}, "optB88-vdW": {"outcomes": {"50 °C": "no growth of IrAl", "75 °C": "no growth of IrAl; the co-reactant by itself, from the clean face, goes on depositing its own metal", "100 to 150 °C": "the cycles deposit an excess of the co-reactant's metal; the co-reactant by itself, from the clean face, goes on depositing its own metal", "175 to 275 °C": "the cycles deposit an excess of the co-reactant's metal, with solid AlN favoured; the co-reactant by itself, from the clean face, goes on depositing its own metal", "300 to 650 °C": "the cycles deposit an excess of the co-reactant's metal, off the film's composition, with solid C favoured; the co-reactant by itself, from the clean face, goes on depositing its own metal"}, "°C": [100, 150, 200, 250, 300, 350, 400], "Ir in a cycle": [0, 0, 0, 0.018, 0.17, 1.1, 1.8], "Al in a cycle": [7.4, 240, 5100, 60000, 460000, 2600000, 11000000], "Ir from the precursor alone, with no sink for its carbon": [0.021, 0, 0, 0, 0, 0, 0], "Ir from the precursor alone, if its residues can form solids, and its carbon graphite, with no barrier": [0.021, 0, 0, 0, 0, 0, 0.099], "atoms from AlH3(N(CH3)3) alone, in one dose after a long exposure of the clean face": [6.7, 240, 5100, 60000, 460000, 2600000, 11000000], "C left in broken ligands by its first dose": [11, 14, 19, 19, 19, 19, 19], "at_75_°C_where_the_cycles_give_no_growth": {"left_on_each_nm2": {"Al*": 16, "H*": 5.0, "Al(N(CH3)3)*": 3.2, "CCHCHCHC*": 2.9}, "most_limiting_step": "The face is still slowly filling with C, of which the doses remove less than they bring."}}, "RPBE": {"outcomes": {"50 °C": "no growth of IrAl", "75 °C": "no growth of IrAl, with solid C favoured; the co-reactant by itself, from the clean face, goes on depositing its own metal", "100 to 375 °C": "the cycles deposit an excess of the co-reactant's metal, with solid C favoured; the co-reactant by itself, from the clean face, goes on depositing its own metal", "400 to 475 °C": "the cycles deposit an excess of the co-reactant's metal, with solid AlN favoured; the co-reactant by itself, from the clean face, goes on depositing its own metal", "500 to 650 °C": "the cycles deposit an excess of the co-reactant's metal, with solid C favoured; the co-reactant by itself, from the clean face, goes on depositing its own metal"}, "°C": [100, 150, 200, 250, 300, 350, 400], "Ir in a cycle": [0, 0, 0, 0, 0, 0, 0], "Al in a cycle": [2.5, 100, 2400, 30000, 250000, 1400000, 6400000], "Ir from the precursor alone, with no sink for its carbon": [0, 0, 0, 0, 0, 0, 0], "Ir from the precursor alone, if its residues can form solids, and its carbon graphite, with no barrier": [0, 0, 0, 0, 0, 0, 0], "atoms from AlH3(N(CH3)3) alone, in one dose after a long exposure of the clean face": [2.5, 100, 2400, 30000, 250000, 1400000, 6400000], "still_changing_in_the_last_cycle": "75 °C", "C left in broken ligands by its first dose": [0, 0, 0, 0, 0, 0, 0], "at_75_°C_where_the_cycles_give_no_growth": {"left_on_each_nm2": {"Al*": 16, "Al(N(CH3)3)*": 3.4, "H*": 1.1, "AlH*": 0.12}}}, "rev-vdW-DF2, if every adsorbate crowds every other": {"50 to 650 °C": "the cycles deposit an excess of the co-reactant's metal; the co-reactant by itself, from the clean face, goes on depositing its own metal"}}, "one_simulated_cycle": {"about": "Cycle 100 of rev-vdW-DF2's simulation at 275 °C, on each nm². Only the largest amounts are given.", "doses": [{"dose": "Ir(C2H4)2Cp", "gases_given_off_less_taken_up": {"C2H4(g)": 0.41, "Ir(C2H4)2Cp(g)": -0.21, "N(CH3)3(g)": 0.2, "H2(g)": 0.025}, "left_after_its_purge": {"Al*": 16, "AlH*": 5.5, "CCHCHCHC*": 3.3, "CCHCHC*": 0.61, "Al(N(CH3)3)*": 0.45, "CN*": 0.12}, "change_in_solids": {"Al(s)": -1.1, "Ir2Al9(s)": 0.1}}, {"dose": "AlH3(N(CH3)3)", "gases_given_off_less_taken_up": {"H2(g)": 86000, "AlH3(N(CH3)3)(g)": -58000, "N(CH3)3(g)": 58000, "CH4(g)": 1.5, "HCN(g)": 0.77, "CpH(g)": 0.21, "CH3CHCH2(g)": 0.011}, "left_after_its_purge": {"Al*": 16, "AlH*": 5.1, "CCHCHCHC*": 3.1, "Al(N(CH3)3)*": 0.65, "CCHCHC*": 0.61, "CN*": 0.12}, "change_in_solids": {"Al(s)": 58000}}]}, "simulated_window_up_to_400_°C": {"rev-vdW-DF2": "none", "r²SCAN+rVV10": "none", "optB88-vdW": "none", "RPBE": "none", "agreement": "No functional has one.", "rev-vdW-DF2, if every adsorbate crowds every other": "none"}}